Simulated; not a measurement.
{"formula": "GaVO3", "space_group": "P2_1/m", "property": "electronic permittivity and Born charges", "method": {"name": "HSE06 perturbation theory, with the ions held, on the structure from r²SCAN+U (U = 1 eV on V), in its magnetic order and averaged over that order's domains", "program": "dft", "known_error": "In our tests of HSE06 on 15 magnetic insulators, beside four in which it gave no value or didn't finish, the electronic permittivity was typically 6% from the measured one, and no crystal's mean error was much over 10%, except in two compounds of Eu, whose values were 20 and 51% too high."}, "notes": ["The indices and the reflectance, at normal incidence, hold well below the gap and above the vibrations, and the polarisability is by Clausius and Mossotti's relation. A single permittivity is a mean over directions, and the single index and the reflectance follow from the mean electronic permittivity. The principal indices are listed lowest first, and the birefringence is their spread.", "Tensors have x along a and y in the plane of a and b, and a Born tensor is that of the atom at its site's listed position, with a row for each direction of the field. An element's sites are numbered in the structure's order.", "The structure's stability wasn't tested in HSE06.", "The remaining notes are on the crystal's structure and ground state.", "In our tests on oxides, the gap in r²SCAN with a U missed measured ones by 0.5 eV on average, and was about as often too wide as too narrow.", "r²SCAN+U can choose the wrong magnetic order, or give one to a crystal that really has none."], "caution": "The crystal's structure or ground state is in some doubt; see the notes after the results.", "values": {"electronic_permittivity": 3.91, "refractive_index": 1.98, "principal_refractive_indices": [1.882, 2.011, 2.037], "birefringence": 0.155, "reflectance_below_the_gap": 0.108, "electronic_polarisability_Å3_per_formula_unit": 6.68, "electronic_permittivity_tensor": [[4.02, 0, 0.1], [0, 4.15, 0], [0.1, 0, 3.57]], "born_charges_e": [{"site": "Ga", "mean": 3.01, "tensor": [[2.65, 0, 0.35], [0, 2.82, 0], [0.5, 0, 3.55]]}, {"site": "V", "mean": 3.09, "tensor": [[3.68, 0, 0.04], [0, 3.7, 0], [0, 0, 1.87]]}, {"site": "O1", "mean": -2.08, "tensor": [[-2.45, 0, -0.36], [0, -2.2, 0], [-0.29, 0, -1.59]]}, {"site": "O2", "mean": -1.93, "tensor": [[-1.43, 0, -0.27], [0, -2.29, 0], [-0.49, 0, -2.06]]}, {"site": "O3", "mean": -2.09, "tensor": [[-2.44, 0, 0.24], [0, -2.04, 0], [0.28, 0, -1.78]]}]}, "structure": {"cell": {"a": 5.068, "b": 3.118, "c": 7.317, "beta": 100.73}, "sites": [["Ga", "2e", 0.1533, 0.25, 0.1538], ["V", "2e", 0.2748, 0.25, 0.582], ["O", "2e", 0.4662, 0.25, 0.36], ["O", "2e", 0.7881, 0.25, 0.9628], ["O", "2e", 0.966, 0.25, 0.3579]], "relaxed_in": "r²SCAN+U (U = 1 eV on V)", "starting_structure": "a calculated one from the Alexandria database"}, "ground_state": {"method": "r²SCAN+U", "program": "dft", "energy_above_hull_meV_per_atom": 114, "magnetic_order": "antiferromagnetic"}, "notes_on_the_results": {"notes": ["The remaining notes are on the crystal's structure and ground state.", "The crystal lies 114 meV per atom above another structure of this formula, one from our own calculations in space group C2/c."]}, "run_times": {"this_property": ["HSE06 single point (20 atoms, 24 k-points, spin-polarised): 5.0 min on 16 vCPUs (Intel Xeon).", "HSE06 DFPT permittivity and Born charges with their ground state (20 atoms, 24 k-points, further k-points of its own for the field's response, spin-polarised): 5.8 min on 32 vCPUs (Intel Xeon).", "Together these used 4.4 vCPU-hours."]}}